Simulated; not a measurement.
{"title": "Diffusion of Au through NbC, by Nb vacancies", "series": ["Au in conducting carbides, on a metal's site", "Guests in NbC, on the Nb site"], "method": "Plane-wave PAW DFT in our DFT code, in a neutral periodic cell of the ideal crystal, of fixed size, at 0 K, with no zero-point energy or spin–orbit coupling. The learned potential PET-OMat-S 1.0 proposed starting structures, and gives none of the values. r²SCAN relaxed them with quicker settings: a 2×2×2 k-mesh, a smearing of 0.2 eV, coarser grids, larger cores for a host's late metals, and plane waves that fade out around 390 eV. r²SCAN's energies are single points at those structures, on a 5×5×5 mesh (interpolated from a coarser one) with that cutoff at 450 eV and a search for lower electronic and magnetic states, and are extrapolated from a smearing of 0.1 eV to none. PBEsol, RPBE and optB86b-vdW gave single points on the coarse mesh, with spin only where r²SCAN has moments and with those structures stretched to each one's own lattice, and take r²SCAN's correction for the mesh.", "search": "The potential found 36 forms and tried 137 paths between them. r²SCAN then made 21 relaxations, screened the saddles that could matter by single points, and made 12 climbing-image elastic bands, from bent starts. No saddle's vibrations were calculated. The search allows one vacancy, within 5.8 Å of the guest, and at most one host atom on a wrong site, so it leaves out clusters of vacancies. This is diffusion through the perfect lattice, while in a real film grain boundaries are often much faster.", "definitions": "The migration barrier is the highest saddle of the lowest path found on which the guest can travel without end, over the defect's lowest form. The pair has to travel as a whole, so the vacancy must also get round the guest, or leave it and come back. A binding energy is positive where the two attract. The activation energies are the highest saddle over the lone guest on its site, with and without the cost of making the vacancy, and hold at low temperature while few guests are paired. But where a vacancy costs less than the binding energy, most guests on these sites are paired in equilibrium, so the one with equilibrium vacancies counts from the pair, and equals the migration barrier. Clusters aren't allowed for. A guest that prefers another sort of site has to pay that difference too. A removed host atom goes to a reservoir at either of two limits. Each is where the host meets that pure element (body-centred cubic Nb; diamond) or, if that comes first, where the other element's vacancies cost nothing. Each method has its own limits, which are named as in r²SCAN. These are outer bounds, which ignore antisites, the host's other compounds and any that the guest would form. A relaxation volume is by how much the defect would swell a free crystal, and directions are on the conventional cell's three axes.", "known_errors": "Against measurements, the main method's activation energies with equilibrium vacancies, taken at a pure element's chemical potential or midway between the two and not at these records' narrower limits, were 51% off on average (2.25 eV, and at worst 101% too high, for Mo in MoSi₂) for 10 cases in TiC, ZrC, NbC, NiAl, MoSi₂, TiSi₂, CoSi₂ and TiN, and 9 were too high. That misses our mark for the values. The other functionals erred alike. The cell's size and the search's limits explain a part. The rest, which wasn't tested, is probably that real samples are off stoichiometry, and diffuse by clusters of defects or along boundaries. So diffusion in a real film may be many decades faster. The barrier wasn't checked apart from the other terms. In tests, a final mesh 1.6 times as dense moved 9 barriers by 0.01 eV on average (0.4% of their size, and 0.03 eV at most), and 21 vacancies' formation energies by 0.03 eV on average (1.4% of their size, and 0.13 eV at most). Cells of twice the size moved 14 barriers by 0.09 eV on average (3.0% of their size, and 0.39 eV at most), and 12 vacancies' formation energies by 0.07 eV on average (2.3% of their size, and 0.29 eV at most). VASP in our DFT code's place moved 7 barriers by 0.01 eV on average (0.3% of their size, and 0.02 eV at most), and 4 vacancies' formation energies by 0.01 eV on average (0.3% of their size, and 0.02 eV at most). The search can miss a lower path or form. Of 53 routes that a test searched again, twice as hard and with other potentials, 4 ended with a saddle or a resting form over 0.1 eV lower, and 2 with one that much higher, by up to 23% of the barrier. Binding energies are less sure in proportion. The denser mesh moved 7 of them by 0.03 eV on average (9% of their size, and 0.06 eV at most), and the larger cells moved 10 by 0.04 eV (10%, and 0.14 eV at most).", "doubts": ["Some of these results are doubtful; see the notes after them."], "host": {"name": "NbC", "structure": "rock salt", "space_group": "Fm-3m (225)", "r²SCAN lattice constants, Å": [4.482, 4.482, 4.482], "r²SCAN bulk modulus, GPa": 311, "supercell": "128 sites, at least 12.68 Å from their images", "formation energy, eV per atom": {"r²SCAN": -0.69, "PBEsol": -0.63, "RPBE": -0.61, "optB86b-vdW": -0.65}, "r²SCAN mean Bader charges, e": {"Nb": 1.85, "C": -1.85}, "r²SCAN chemical potentials, in eV from the pure elements'": {"Nb-rich (where C vacancies cost nothing)": {"Nb": -1.32, "C": -0.06}, "C-rich": {"Nb": -1.38, "C": 0.0}}}, "values": {"migration barrier, eV": {"r²SCAN": 3.37, "PBEsol": 3.69, "RPBE": 3.37, "optB86b-vdW": 3.49}, "vacancy's formation energy, eV": {"against pure Nb": {"r²SCAN": 4.43, "PBEsol": 4.94, "RPBE": 4.22, "optB86b-vdW": 4.68}, "Nb-rich (where C vacancies cost nothing)": {"r²SCAN": 3.11, "optB86b-vdW": 3.5}, "C-rich": {"r²SCAN": 3.04, "optB86b-vdW": 3.38}}, "activation energy with equilibrium vacancies, eV": {"Nb-rich (where C vacancies cost nothing)": {"r²SCAN": 5.39, "optB86b-vdW": 5.86}, "C-rich": {"r²SCAN": 5.33, "optB86b-vdW": 5.73}}, "binding energy of the lowest pair, eV": {"r²SCAN": 1.09, "PBEsol": 1.35, "RPBE": 1.31, "optB86b-vdW": 1.14}, "activation energy at a fixed concentration of vacancies, eV": {"r²SCAN": 2.28, "PBEsol": 2.34, "RPBE": 2.06, "optB86b-vdW": 2.35}, "r²SCAN binding energy of a pair 5.49 Å apart, partly with the quicker settings, eV": -0.08, "directions": "That barrier is for travel in all three dimensions.", "agreement": "r²SCAN, PBEsol, RPBE and optB86b-vdW put the migration barrier from 3.37 to 3.69 eV, a spread of 9% of r²SCAN's value."}, "rates": {"about": "Each is log₁₀ of a rate in s⁻¹, as ν exp(−E/kT) with that functional's energy. ν is 4 THz, the frequency in a sine-shaped well of the limiting hop's r²SCAN height, length and mass. That leaves out the entropy and the number of equivalent hops, which can add two or more decades, and an error of 0.1 eV is 0.75 decades at 400 °C.", "one pair's passages over the highest saddle": {"100 °C": {"r²SCAN": -33.0, "PBEsol": -37.2, "RPBE": -32.9, "optB86b-vdW": -34.5}, "400 °C": {"r²SCAN": -12.7, "PBEsol": -15.0, "RPBE": -12.6, "optB86b-vdW": -13.5}, "800 °C": {"r²SCAN": -3.2, "PBEsol": -4.7, "RPBE": -3.2, "optB86b-vdW": -3.8}}}, "the lowest form, in r²SCAN": {"form": "The guest lies off the sites, 0.99 Å from the nearest. Empty or shared sites: Nb (1.0 Å from the guest), C (1.3 Å from the guest), Nb (3.5 Å from the guest). An atom of C (4.1 Å from the guest) lies off the sites, 1.48 Å from an atom of C.", "guest's nearest atoms' distances, Å": {"C": [2.5, 2.5, 2.54, 2.54], "Nb": [2.73, 2.73, 2.74, 2.74, 3.22, 3.23, 3.25]}, "guest's Bader charge, e": -0.5, "guest's Bader volume, Å³": 20.0, "guest's moment, μB": 0.0, "relaxation volume, Å³": 1.1, "atoms around the guest (x y z from it, Å)": "C -1.00 0.02 2.29; C -1.01 -2.29 -0.02; C -0.99 0.03 -2.34; C -0.99 2.34 -0.03; Nb 1.31 -2.40 -0.02; Nb 1.31 0.02 2.40; Nb 1.26 0.03 -2.43; Nb 1.27 2.44 -0.02; Nb -0.96 -2.17 2.18; Nb -0.95 2.21 2.16; Nb -0.97 -2.17 -2.22; Nb -0.97 2.23 -2.21; C -3.29 0.02 -0.02; C 1.26 -2.21 2.22; C 1.26 2.25 2.21; C 1.26 -2.21 -2.26; C 1.25 2.27 -2.26"}, "the highest saddle, in r²SCAN": {"on a hop in which": "an atom of Nb moves 3.23 Å", "guest's nearest atoms' distances, Å": {"C": [2.17, 2.57, 2.61], "Nb": [2.71, 2.74, 2.76]}, "guest's Bader charge, e": -0.47, "guest's Bader volume, Å³": 19.6, "guest's moment, μB": 0.0, "relaxation volume, Å³": 6.8, "atoms around the guest (x y z from it, Å)": "C -0.02 1.15 -1.84; C 2.29 1.07 0.50; C -2.33 1.06 0.51; Nb 0.26 -2.69 -0.14; Nb -2.44 -1.13 0.51; Nb 2.47 -1.11 0.51; Nb 2.16 1.02 -1.72; Nb -0.07 -1.10 2.73; Nb -2.20 0.99 -1.70; C -0.03 1.06 2.79; C 2.26 -1.22 -1.74; C -2.32 -1.20 -1.73; C -0.02 3.34 0.48; C -0.78 -3.00 1.57"}, "path": {"about": "Energies here are r²SCAN's with the quicker settings, over form A, which is the lowest with the final ones. These hops can be repeated without end, and each round advances the guest by 1.58 Å along [0 1 1] on average.", "forms": {"A": {"energy, eV": 0.0, "form": "The guest lies off the sites, 0.99 Å from the nearest. Empty or shared sites: Nb (1.0 Å from the guest), C (1.3 Å from the guest), Nb (3.5 Å from the guest). An atom of C (4.1 Å from the guest) lies off the sites, 1.48 Å from an atom of C."}, "B": {"energy, eV": 0.12, "form": "The guest lies off the sites, 0.89 Å from the nearest. Empty or shared sites: Nb (0.9 Å from the guest), C (1.4 Å from the guest), Nb (3.6 Å from the guest). An atom of C (3.4 Å from the guest) lies off the sites, 1.39 Å from an atom of C."}, "C": {"energy, eV": 2.12, "form": "The guest lies off the sites, 1.22 Å from the nearest. Empty or shared sites: C (1.2 Å from the guest), Nb (1.3 Å from the guest), Nb (2.0 Å from the guest). An atom of C (3.3 Å from the guest) lies off the sites, 1.51 Å from an atom of C."}, "D": {"energy, eV": 2.28, "form": "The guest lies off the sites, 1.14 Å from the nearest. Empty or shared sites: Nb (1.1 Å from the guest), C (1.3 Å from the guest), Nb (2.1 Å from the guest). An atom of C (3.1 Å from the guest) lies off the sites, 1.42 Å from an atom of C."}, "E": {"energy, eV": 0.64, "form": "The guest lies off the sites, 1.22 Å from the nearest. Empty sites: Nb (1.2 Å from the guest), Nb (2.0 Å from the guest)."}}, "hops": [{"from": "A", "to": "B", "in which": "an atom of C moves 1.03 Å", "top, eV": 0.42}, {"from": "B", "to": "C", "in which": "an atom of Nb moves 3.23 Å", "top, eV": 3.3}, {"from": "C", "to": "D", "in which": "an atom of C moves 0.41 Å and an atom of C moves 0.38 Å", "top, eV": 2.39}, {"from": "D", "to": "E", "in which": "an atom of C moves 1.66 Å", "top, eV": 3.09}, {"from": "E", "to": "E", "in which": "the guest moves 0.74 Å", "top, eV": 0.72}, {"from": "E", "to": "D", "in which": "an atom of C moves 1.66 Å", "top, eV": 3.09}, {"from": "D", "to": "C", "in which": "an atom of C moves 0.41 Å and an atom of C moves 0.38 Å", "top, eV": 2.39}, {"from": "C", "to": "B", "in which": "an atom of Nb moves 3.23 Å", "top, eV": 3.3}, {"from": "B", "to": "A", "in which": "an atom of C moves 1.03 Å", "top, eV": 0.42}]}, "notes_on_the_results": {"doubts": ["In PBEsol and RPBE, unlike r²SCAN, this ideal crystal would gain by forming vacancies or its elements at any chemical potentials, so they have no values at the limits. In PBEsol that may come only from a slight distortion of the perfect supercell.", "A host atom's hop limits the path, and atoms can take wrong sites well under its top. Cycles with two host atoms on wrong sites weren't tried, so the barrier is an upper bound.", "The host's atoms are arranged otherwise in the lowest pair than round the lone vacancy. The other methods take r²SCAN's choice for each, which may itself make their binding energies differ."]}, "run_times": ["r²SCAN relaxation of the perfect supercell, in our DFT code (128 atoms): 99 s on 16 vCPUs (AMD EPYC).", "r²SCAN single points at the full cutoff, on the fine mesh with a search for lower electronic states, and on the coarse mesh, in our DFT code, 2 runs (127 to 128 atoms): 516 to 531 s each on 16 vCPUs (AMD EPYC).", "single points in PBEsol, RPBE, optB86b-vdW, in our DFT code, 2 runs (127 to 128 atoms): 107 to 116 s each on 8 vCPUs (AMD EPYC).", "relaxations of a reference crystal or molecule in each functional, in our DFT code, 8 runs (1 to 8 atoms): 4 to 14 s each on 8 vCPUs (AMD EPYC, Intel Xeon).", "a search for forms and paths with the learned potential PET-OMat-S 1.0, which only proposes structures (127 atoms): 2,000 s on 8 vCPUs (AMD EPYC).", "a stretch of the search for the lowest path, which is many r²SCAN relaxations and elastic bands, in our DFT code (127 atoms): 268 s on one H100.", "r²SCAN single points at the full cutoff, on the fine mesh with a search for lower electronic states, and on the coarse mesh, in our DFT code, 4 runs (127 to 128 atoms): 29 to 51 s each on one H100.", "single points in PBEsol, RPBE, optB86b-vdW, in our DFT code, 2 runs (127 to 128 atoms): 11 to 19 s each on one H100.", "a search for single sites' forms with the learned potential PET-OMat-S 1.0, which only proposes structures, 2 runs (127 to 128 atoms): 90 to 439 s each on 4 vCPUs (AMD EPYC).", "r²SCAN relaxations of one site, in our DFT code, 2 runs (127 to 128 atoms): 260 to 807 s each on 8 vCPUs (AMD EPYC, AMD EPYC 9755)."]}